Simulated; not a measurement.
{"formula": "MgAuZn", "space_group": "P-62m", "property": "Bader charges", "method": {"name": "r²SCAN, with Bader's analysis of the density", "program": "our DFT code", "known_error": "In our tests on over 100 crystals, our DFT code's and VASP's mean charges of an element differed by 0.01 e in the median, and by about 0.3 e at most, in perchlorates, where our DFT code's match a calculation with all the electrons."}, "notes": ["Sites are numbered by element in the order of the structure's list, and are given only where an element's atoms differ by 0.05 e or more.", "A Bader charge is not an oxidation state: in a salt it's usually smaller, and in an alloy it also counts how the atoms share the space.", "Our own script averages the atoms' charges, and gives any maximum of the density on a bond between two like atoms of a non-metal or metalloid to those atoms.", "Electrons between the atoms, as in an electride, count as an atom's unless the density has a maximum there.", "The values leave out spin–orbit coupling."], "caution": "The crystal's structure or ground state is in some doubt; see the notes after the results.", "structure": {"cell": {"a": 6.835, "c": 3.946}, "sites": [["Mg", "3f", 0.4155, 0, 0], ["Au", "1a", 0, 0, 0], ["Au", "2d", "1/3", "2/3", 0.5], ["Zn", "3g", 0.7497, 0, 0.5]], "relaxed_in": "r²SCAN", "starting_structure": "a calculated one from the Alexandria database"}, "values": {"mean_charges_e": {"Mg": 1.6, "Au": -1.79, "Zn": 0.19}, "charges_of_unlike_sites_e": {"Au1": -1.59, "Au2": -1.89}, "mean_basin_volumes_Å3": {"Mg": 6.5, "Au": 31.1, "Zn": 15.7}}, "ground_state": {"method": "r²SCAN", "program": "our DFT code", "energy_above_hull_meV_per_atom": 9, "magnetic_order": "none"}, "notes_on_the_results": {"notes": ["The remaining notes are on the crystal's structure and ground state.", "The crystal lies 9 meV per atom above another structure of this formula, one from Alexandria in space group Cmcm."]}, "run_times": {"this_property": ["Our DFT code, r²SCAN single point with Bader charges (9 atoms, 637 k-points): 25 s on 4 vCPUs (AMD EPYC)."]}}